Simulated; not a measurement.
{"formula": "EuF2", "space_group": "Fm-3m", "property": "the optical frequencies, with the atoms that move in each", "method": {"name": "lattice dynamics at Γ, starting from the crystal as relaxed in r²SCAN+D3", "program": "our DFT code", "run_in": "r²SCAN+D3", "as_run": ["Our DFT code calculated the vibrations at Γ from displacements in r²SCAN+D3, for the relaxed crystal, in its magnetic order."], "in_general": "The harmonic frequencies at the zone centre of the primitive cell are calculated in the ground state's own method and magnetic order, for a metal or an insulator. They leave out the longitudinal shift, anharmonicity and the rest of the zone, so they can't show that a crystal is stable. Against 15 or more crystals' measurements, r²SCAN's and HSE06's highest frequency was typically 2 or 3% off, more if soft. Our DFT code gives the force constants, or VASP the forces on displaced atoms, from which our own scripts take them. The scripts impose the crystal's symmetry and the acoustic sum rule, and find the modes.", "caveats": ["The ground state's runs didn't search the filling of the open d or f shell, so a state of lower energy, perhaps with a gap, may have been missed."]}, "notes": ["Our DFT code calculated the vibrations at Γ from displacements in r²SCAN+D3, for the relaxed crystal, in its magnetic order."], "values": {"lowest_optical_vibration_at_Γ_in_cm⁻¹": 191, "highest_vibration_at_Γ_without_the_longitudinal_shift_in_cm⁻¹": 292}, "structure": {"cell": {"a": 5.788}, "sites": [["Eu", "4a", 0, 0, 0], ["F", "8c", 0.25, 0.25, 0.25]], "relaxed_in": "r²SCAN+D3", "starting_structure": "a measured one from the Crystallography Open Database"}, "notes_on_the_results": {"notes": ["Optical vibrations at Γ in cm⁻¹, each with the element that has the largest share of its kinetic energy: 191 (×3, 80% F), 292 (×3, 100% F). In a polar crystal these are the transverse frequencies.", "Each element's frequency in cm⁻¹, if one of its atoms moved in every primitive cell, all in step, with the other atoms held, as a root mean square over sites and directions: Eu 86 and F 239. The root mean square of all the frequencies at Γ, with the three acoustic ones as zero, is 202 cm⁻¹."]}, "run_times": {"this_calculation": ["Our DFT code, r²SCAN+D3 finite-difference Γ-point phonons with their ground state (3 atoms, 16×16×16 k-mesh, spin-polarised): 23 s on 16 vCPUs (Intel Xeon)."]}}